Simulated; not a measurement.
{"formula": "Li2BaCaP2", "space_group": "P-3m1", "property": "relaxed structure and formation energy", "method": {"name": "r²SCAN", "program": "dft", "known_error": "On compounds other than oxides and halides in our tests, it missed measured formation enthalpies by 0.06 eV per atom and volumes by 1.6% on average. Its competing phases and elements may have used any of our builds. Put on one zero, their energies agreed within 0.13 meV per atom in nine of ten, but about one magnetic run in fifty ended in another state."}, "notes": ["A learned potential took the relaxation's first steps, and DFT finished it. No distortion of lower symmetry was looked for, except any that an order of spins or orbitals brings, so the crystal may be unstable against one.", "The hull is built from a list of measured and predicted phases of these elements, in the same method. Most of those were relaxed by a learned potential and then loosely by DFT, which in a few left the potential's cell as it was.", "The formation energy is relative to bcc Li, bcc Ba, fcc Ca and black P (measured enthalpies usually start from red P or else from white P, which lies higher).", "Our list of phases has no other structure of this formula, so none was compared."], "values": {"formation_energy_eV_per_atom": -1.148, "energy_above_hull_meV_per_atom": 5, "cohesive_energy_eV_per_atom": 3.49, "band_gap_eV": 1.06, "gap_is_direct": false, "least_direct_gap_eV": 1.36, "density_g_per_cm3": 3.17, "volume_Å3_per_atom": 22.08, "magnetic_order": "none", "dimensions_of_bonding": 3, "is_polar": false, "nearest_neighbours_Å": {"Li–P": 2.57, "Li–Ca": 2.91, "Ba–P": 3.39}, "neighbours": {"Li": "4 P (3 at 2.57 and 1 at 3.09 Å) and 3 Ca at 2.91 Å [LiP₄, with angles of 96 and 119°]", "Ba": "6 P at 3.39 Å [BaP₆ octahedron, angles 81 to 99°]", "Ca": "6 Li at 2.91 Å and 6 P at 3.06 Å [CaP₆ octahedron]", "P": "4 Li (3 at 2.57 and 1 at 3.09 Å), 3 Ca at 3.06 Å and 3 Ba at 3.39 Å"}, "shortest_distances_of_other_pairs_Å": {"Li–Ba": 3.58, "Li–Li": 3.8, "Ba–Ca": 3.91}, "lowest_mixture_of_other_formulas": [{"formula": "LiBaP", "space_group": "P6_3/mmc", "share_of_atoms": 0.5, "formation_energy_eV_per_atom": -1.107, "structure_is_from": "the Materials Project"}, {"formula": "LiCaP", "space_group": "Pnma", "share_of_atoms": 0.5, "formation_energy_eV_per_atom": -1.2, "structure_is_from": "the Materials Project"}], "energy_above_that_mixture_meV_per_atom": 5}, "structure": {"cell": {"a": 4.421, "c": 7.825}, "sites": [["Li", "2d", "1/3", "2/3", 0.3202], ["Ba", "1a", 0, 0, 0], ["Ca", "1b", 0, 0, 0.5], ["P", "2d", "1/3", "2/3", 0.7155]], "relaxed_in": "r²SCAN", "before_relaxation": {"source": "a calculated one from the Alexandria database", "space_group": "P-3m1", "cell": {"a": 4.439, "c": 7.828}, "sites": [["Li", "2d", "1/3", "2/3", 0.3206], ["Ba", "1a", 0, 0, 0], ["Ca", "1b", 0, 0, 0.5], ["P", "2d", "1/3", "2/3", 0.715]]}}, "notes_on_the_results": {"notes": ["Through its 4 P, Li shares faces with 3 Ca, edges with 3 Li and 3 Ba, and corners with 6 Li (Li–P–Li 119°), 6 Ba and 3 Ca. Through its 6 P, Ba shares faces with 2 Ca, edges with 6 Li and 6 Ba, and corners with 12 Li and 12 Ca. Through its 6 P, Ca shares faces with 6 Li and 2 Ba, edges with 6 Ca, and corners with 6 Li and 12 Ba.", "No moments survive from a start with parallel spins.", "The band gap is indirect, from Γ to M. The least direct gap lies at Γ.", "At its size, the gap in r²SCAN is typically 20 to 40% too narrow, by our tests, and can be under half the real one."]}, "run_times": {"relaxation_and_ground_state": ["The learned potential PET-MAD, first guess at the structure, which DFT may not use (6 atoms): 16 s on 4 vCPUs (AMD EPYC).", "r²SCAN single point, 2 runs (6 atoms): 4 s (75 k-points, spin-polarised) and 9 s (375 k-points) on 4 vCPUs (Intel Xeon).", "r²SCAN relaxation (6 atoms, 75 k-points, 4 steps): 7 s on 4 vCPUs (Intel Xeon).", "r²SCAN single point with band energies, 2 runs (6 atoms, 75 k-points): 7 s (bands at 21 k-points) and 8 s (bands at 68 k-points) on 4 vCPUs (Intel Xeon).", "Together these used 3.4 vCPU-minutes."]}}